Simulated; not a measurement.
{"formula": "Cu12Ga3Al", "space_group": "P4/mmm", "property": "electric field gradients and quadrupole couplings", "method": {"name": "r²SCAN", "program": "dft", "known_error": "In our tests on 74 crystals, 83 quadrupole couplings of various elements lay typically 10% from the measured ones, and within 25% four times in five, though small ones can be far off."}, "notes": ["The gradients are for atoms at rest. Vzz is the tensor's principal value of largest size. A coupling is the size of eQVzz/h, for the isotope's tabulated quadrupole moment Q (Stone, IAEA, INDC(NDS)-0833, 2021). A site's number counts its element's sites in the structure's order."], "caution": "Some of these results are doubtful; see the notes after them.", "values": {"sites": {"Cu1": {"Vzz_1e21_V_per_m2": -2.96, "asymmetry": 0.0, "Vzz_axis": "along c", "isotope": "63Cu", "quadrupole_coupling_size_MHz": 15.7, "highest_NQR_line_MHz": 7.87}, "Cu2": {"Vzz_1e21_V_per_m2": -2.59, "asymmetry": 0.0, "Vzz_axis": "along c", "isotope": "63Cu", "quadrupole_coupling_size_MHz": 13.8, "highest_NQR_line_MHz": 6.89}, "Cu3": {"Vzz_1e21_V_per_m2": -2.86, "asymmetry": 0.0, "Vzz_axis": "along c", "isotope": "63Cu", "quadrupole_coupling_size_MHz": 15.2, "highest_NQR_line_MHz": 7.6}, "Cu4": {"Vzz_1e21_V_per_m2": -3.04, "asymmetry": 0.02, "Vzz_axis": "at right angles to c", "isotope": "63Cu", "quadrupole_coupling_size_MHz": 16.1, "highest_NQR_line_MHz": 8.07}, "Cu5": {"Vzz_1e21_V_per_m2": -2.78, "asymmetry": 0.04, "Vzz_axis": "at right angles to c", "isotope": "63Cu", "quadrupole_coupling_size_MHz": 14.8, "highest_NQR_line_MHz": 7.38}, "Ga1": {"Vzz_1e21_V_per_m2": 0.08, "asymmetry": 0.0, "isotope": "69Ga", "quadrupole_coupling_size_MHz": 0.335, "highest_NQR_line_MHz": 0.167}, "Ga2": {"Vzz_1e21_V_per_m2": 0.01}, "Al": {"Vzz_1e21_V_per_m2": 0.01}}}, "structure": {"cell": {"a": 3.654, "c": 14.526}, "sites": [["Cu", "1a", 0, 0, 0], ["Cu", "1b", 0, 0, 0.5], ["Cu", "2g", 0, 0, 0.2498], ["Cu", "4i", 0, 0.5, 0.1251], ["Cu", "4i", 0, 0.5, 0.3755], ["Ga", "1c", 0.5, 0.5, 0], ["Ga", "2h", 0.5, 0.5, 0.2504], ["Al", "1d", 0.5, 0.5, 0.5]], "relaxed_in": "r²SCAN", "starting_structure": "a calculated one from the Alexandria database"}, "ground_state": {"method": "r²SCAN", "program": "dft", "energy_above_hull_meV_per_atom": 10, "magnetic_order": "none"}, "notes_on_the_results": {"notes": ["By Löwdin's projections, Cu1's d orbitals hold 9.75 electrons, and dxy + dx²−y² − (dxz + dyz)/2 − dz² is −0.04, with z along the axis of Vzz; Cu3's d orbitals hold 9.75 electrons, and dxy + dx²−y² − (dxz + dyz)/2 − dz² is −0.04, with z along the axis of Vzz; Cu4's d orbitals hold 9.75 electrons, and dxy + dx²−y² − (dxz + dyz)/2 − dz² is −0.04, with z along the axis of Vzz. These counts move charge from anions to cations, so they compare only between sites with like neighbours, and to about 0.03 electron. A positive imbalance makes Vzz more positive, but uneven p orbitals, which aren't counted, often outweigh it.", "At Ga1, Ga2 and Al, a coarser mesh of k-points may change the gradient by up to a quarter, or by 0.04 × 10²¹ V/m² where it is small.", "At Ga2 the asymmetry comes out as 0.00, and 69Ga's coupling and highest NQR line as 0.057 and 0.029 MHz. Only Vzz is given as a value, and it shows only that the gradient is near zero, since in a metal so small a one may be mostly the k-mesh's noise.", "At Al the asymmetry comes out as 0.00, and 27Al's coupling and highest NQR line as 0.032 and 0.01 MHz. Only Vzz is given as a value, and it shows only that the gradient is near zero, since in a metal so small a one may be mostly the k-mesh's noise."]}, "run_times": {"this_property": ["r²SCAN single point with electric field gradients (16 atoms, 972 k-points): 16 s on 16 vCPUs (AMD EPYC).", "r²SCAN single point with electric field gradients (16 atoms, 484 k-points): 90 s on 4 vCPUs (Intel Xeon).", "r²SCAN single point (16 atoms, 1,176 k-points): 31 s on 16 vCPUs (AMD EPYC).", "Together these used 19 vCPU-minutes."]}}